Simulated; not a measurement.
{"formula": "C7H4OBr2", "space_group": "P2_1/m", "property": "relaxed structure and formation energy", "method": {"name": "r²SCAN+rVV10", "program": "dft", "known_error": "On molecular and organic crystals with hydrogen in our tests, none with a Hubbard U, it put 14 formation energies 0.1 eV per atom below their measured enthalpies, and made volumes 5% too small, on average. Its competing phases and elements may have used any of our builds. Put on one zero, their energies agreed within 0.13 meV per atom in nine of ten, but about one magnetic run in fifty ended in another state."}, "notes": ["A learned potential took the relaxation's first steps, and DFT finished it. No distortion of lower symmetry was looked for, except any that an order of spins or orbitals brings, so the crystal may be unstable against one.", "The hull is built from a list of measured and predicted phases of these elements, in the same method. Most of those were relaxed by a learned potential and then loosely by DFT, which in a few left the potential's cell as it was.", "The formation energy leaves out zero-point energy, which matters with so much hydrogen.", "The cohesive energy is relative to free atoms, and not to free molecules.", "An organic compound can lie far above the hull and still keep, since its bonds change only over high barriers.", "A label such as C1 counts that element's sites, in the structure's order.", "The formation energy is relative to graphite, H₂ molecules, O₂ molecules and solid Br₂.", "Our list of phases has no other structure of this formula, so none was compared."], "caution": "Some of these results are doubtful; see the notes after them.", "structure": {"cell": {"a": 3.971, "b": 14.714, "c": 6, "beta": 94.76}, "sites": [["C", "2e", 0.1248, 0.25, 0.2063], ["C", "4f", 0.2404, 0.1646, 0.1139], ["C", "4f", 0.4028, 0.1448, 0.928], ["C", "4f", 0.474, 0.7035, 0.2318], ["H", "4f", 0.3584, 0.671, 0.3687], ["H", "4f", 0.4435, 0.0731, 0.8976], ["O", "2e", 0.9406, 0.25, 0.3616], ["Br", "4f", 0.1247, 0.0626, 0.287]], "relaxed_in": "r²SCAN+rVV10", "before_relaxation": {"source": "a measured one from the Crystallography Open Database", "space_group": "P2_1/m", "cell": {"a": 4.01, "b": 14.829, "c": 6.111, "beta": 93.27}, "sites": [["C", "2e", 0.1221, 0.25, 0.2057], ["C", "4f", 0.2383, 0.1645, 0.1136], ["C", "4f", 0.4002, 0.1454, 0.9314], ["C", "4f", 0.4756, 0.7044, 0.229], ["H", "4f", 0.3833, 0.6769, 0.3481], ["H", "4f", 0.4363, 0.0843, 0.9069], ["O", "2e", 0.9361, 0.25, 0.3574], ["Br", "4f", 0.1213, 0.0636, 0.286]]}}, "values": {"formation_energy_eV_per_atom": -0.002, "energy_above_hull_meV_per_atom": 331, "cohesive_energy_eV_per_atom": 4.94, "band_gap_eV": 1.9, "gap_is_direct": false, "least_direct_gap_eV": 2.29, "density_g_per_cm3": 2.51, "volume_Å3_per_atom": 12.48, "magnetic_order": "none", "dimensions_of_bonding": 0, "is_polar": false, "nearest_neighbours_Å": {"C–H": 1.08, "C–O": 1.23, "C–C": 1.37, "C–Br": 1.9}, "neighbours": {"C1": "1 O at 1.23 Å and 2 C at 1.46 Å", "C2": "2 C at 1.37 and 1.46 Å (133° apart) and 1 Br at 1.90 Å", "C3 and C4": "1 H at 1.08 to 1.09 Å and 2 C at 1.37 to 1.41 Å (C–C–C 128 to 130°)", "H1 and H2": "1 C at 1.08 to 1.09 Å", "O": "1 C at 1.23 Å", "Br": "1 C at 1.90 Å"}, "lowest_mixture_of_other_formulas": [{"formula": "C", "share_of_atoms": 0.5}, {"formula": "(H3O)Br", "space_group": "R3m", "share_of_atoms": 0.357, "formation_energy_eV_per_atom": -0.827, "structure_is_from": "the Materials Project"}, {"formula": "HBr", "space_group": "Cmc2_1", "share_of_atoms": 0.143, "formation_energy_eV_per_atom": -0.264, "structure_is_from": "the Materials Project"}], "energy_above_that_mixture_meV_per_atom": 331}, "measured": ["Measured at 123 K: a = 4.010 Å, b = 14.829 Å, c = 6.111 Å and β = 93.27° (Kubo et al., Acta Crystallographica E, 2005; COD 2206506). The relaxed volume is 3.7% smaller. In the measured cell, the relaxed fractional coordinates put every atom but H within 0.04 Å of its measured place, and every H within 0.19 Å. A measured place of H is often rough, above all where it was found with X-rays, which hardly see H and put it too near the atom that it is bonded to.", "Measured: volume 12.96 Å³/atom (123 K, diffraction)."], "notes_on_the_results": {"notes": ["The strongest bonds, judged by their lengths, form separate C₇H₄OBr₂ groups, and the shortest contact between those is H–O at 2.39 Å. Between atoms other than H it is C–O at 3.13 Å.", "No moments survive from a start with parallel spins.", "The band gap is indirect, from the zone-boundary point k = (0.5, 0, 0) to the zone-boundary point k = (0, 0, 0.5). The least direct gap lies at the zone-boundary point k = (0.5, 0, 0). Here k is in the reciprocal axes of the conventional cell.", "In our tests on crystals of molecules, so narrow a gap in r²SCAN+rVV10 was typically 25 to 40% narrower than HSE06's, which may itself be too narrow."]}, "run_times": {"relaxation_and_ground_state": ["The learned potential PET-MAD, first guess at the structure, which DFT may not use (28 atoms): 17 s on 4 vCPUs (AMD EPYC).", "r²SCAN+rVV10 single point (28 atoms, 24 k-points, spin-polarised): 9 s on 16 vCPUs (AMD EPYC).", "r²SCAN+rVV10 relaxation, 3 runs (28 atoms): from 8 s (30 k-points, 2 steps) to 16 s (24 k-points, 12 steps) on 16 vCPUs (AMD EPYC), summing to 38 s.", "r²SCAN+rVV10 single point with band energies, 2 runs (28 atoms, 30 k-points): 7 s (bands at 20 k-points) and 12 s (bands at 78 k-points) on 16 vCPUs (AMD EPYC).", "Together these used 19 vCPU-minutes."]}}